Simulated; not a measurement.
{"formula": "TmCrTeO6", "space_group": "P-31c", "property": "effective masses", "method": {"name": "r²SCAN+U without spin–orbit coupling or phonons, as the bare bands' conductivity masses, averaged over each edge's carriers at 300 K", "program": "Our DFT code and BoltzTraP2 26.3.1"}, "notes": ["A carrier's mass is the harmonic mean over directions.", "The distance to the next band is the least at one k-point, among the states within 0.1 eV of the edge.", "The masses are averaged over magnetic domains.", "Real 4f levels, which are left out, can lie within the gap, and then take the place of a band edge.", "The moments are held in their order, which a real crystal may have lost at 300 K. Another order, even of nearly the same energy, can halve or double a heavy mass.", "These masses can depend strongly on the U, and with the same U two codes differed by a quarter in one of our tests. Real carriers in such a crystal may hop as small polarons, which are left out.", "The remaining notes are on the crystal's structure and ground state.", "Tm is calculated as trivalent, with its 4f electrons held in the core, so their moment and levels are left out. Its PAW file is pslibrary's, regenerated with an added f projector that was set by agreement with VASP.", "Tm's empty 4f level may really lie below the conduction band, and narrow the gap.", "In our tests on oxides, the gap in r²SCAN with a U missed measured ones by 0.5 eV on average, and was about as often too wide as too narrow.", "The ground state's values with spin–orbit coupling are our DFT code's without it, plus the changes that VASP finds in r²SCAN+U, since our DFT code can't add it with our PAW files that hold 4f electrons in the core.", "r²SCAN+U can choose the wrong magnetic order, or give one to a crystal that really has none."], "caution": "Some of these results are doubtful; see the notes after them.", "values": {"electron_mass_mₑ": 0.86, "electron_masses_by_direction_mₑ": {"in the ab plane": 0.79, "along c": 1.0}, "electron_density_of_states_mass_mₑ": 0.81, "effective_density_of_conduction_states_at_300_K_per_cm3": 1.8e+19, "distance_to_the_next_conduction_band_of_its_spin_eV": 0.06, "hole_mass_mₑ": 4.3, "hole_masses_by_direction_mₑ": {"in the ab plane": 3.9, "along c": 5.3}, "hole_density_of_states_mass_mₑ": 5.3, "effective_density_of_valence_states_at_300_K_per_cm3": 3.1e+20, "distance_to_the_next_valence_band_of_its_spin_eV": 0.0}, "structure": {"cell": {"a": 5.102, "c": 9.535}, "sites": [["Tm", "2b", 0, 0, 0], ["Cr", "2c", "1/3", "2/3", 0.25], ["Te", "2d", "2/3", "1/3", 0.25], ["O", "12i", 0.009, 0.3621, 0.6384]], "relaxed_in": "r²SCAN+U (U = 1 eV on Cr)", "starting_structure": "a calculated one from the Materials Project"}, "ground_state": {"method": "r²SCAN+U", "program": "our DFT code", "energy_above_hull_meV_per_atom": 0, "magnetic_order_without_4f_moments": "antiferromagnetic"}, "notes_on_the_results": {"notes": ["The magnetic cell is twice as large as the crystal's primitive cell. That folds the bands, so the next band can be the same one, brought from another wavevector.", "The remaining notes are on the crystal's structure and ground state.", "Learned potentials relaxed some other structures of this formula and put them higher, and DFT didn't calculate them, so one may still be lower."], "on_the_method": {"known_error": "We have no test on magnets or on bands as narrow as its holes', whose masses depend strongly on the functional and the U, and whose real carriers often hop as small polarons."}}, "run_times": {"this_property": ["Our DFT code, r²SCAN+U single point with band energies, 5 runs (36 atoms, 128 k-points, spin-polarised): from 70 s (bands at 46 k-points) to 2.9 min (bands at 320 k-points) on 16 vCPUs (AMD EPYC), summing to 10 min.", "BoltzTraP2, band interpolation and Boltzmann transport (36 atoms, 20 bands, 375 irreducible k-points): 7 s on 4 vCPUs (Intel Xeon).", "Together these used 2.8 vCPU-hours."]}}